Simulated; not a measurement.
{"formula": "LaMn2CmO6", "space_group": "Pmc2_1", "property": "electric field gradients and quadrupole couplings", "method": {"name": "r²SCAN+U (U = 1.7 eV on Mn)", "program": "dft", "known_error": "In our tests on 74 crystals, none a known magnet or with a U, 83 quadrupole couplings lay typically 10% from the measured ones, but small ones can be far off, and in four salts with nearly degenerate d orbitals Fe's Mössbauer splittings were mostly 1.6 to 3 times too large."}, "notes": ["The gradients are for atoms at rest. Vzz is the tensor's principal value of largest size. A coupling is the size of eQVzz/h, for the isotope's tabulated quadrupole moment Q (Stone, IAEA, INDC(NDS)-0833, 2021). A site's number counts its element's sites in the structure's order.", "Spin–orbit coupling is left out, which can move the gradients at and beside Cm. In our tests it moved some heavy elements' by next to nothing, and Bi's in Bi₂Se₃ by over half.", "The gradients are those of the magnetic state, whose order, uneven filling of the orbitals or slight distortion can give a site a gradient or an asymmetry that the structure's symmetry forbids. Where it makes a site's atoms differ, the largest is given. An NQR line leaves out the hyperfine field of that order, which would split it.", "The remaining notes are on the crystal's structure and ground state.", "Nearly all the compounds of Cm from which the hull is built are copies of like elements' compounds, so a missing competing phase is likelier than usual.", "In our tests on oxides, the gap in r²SCAN with a U missed measured ones by 0.5 eV on average, and was about as often too wide as too narrow.", "r²SCAN+U can choose the wrong magnetic order, or give one to a crystal that really has none."], "caution": "Some of these results are doubtful; see the notes after them.", "values": {"sites": {"La": {"Vzz_1e21_V_per_m2": -10.3, "asymmetry": 0.99, "isotope": "139La", "quadrupole_coupling_size_MHz": 51.2, "highest_NQR_line_MHz": 9.81}, "Mn": {"Vzz_1e21_V_per_m2": -0.75, "asymmetry": 0.27, "Vzz_axis": "at 68° to its shortest bond (to O)", "isotope": "55Mn", "quadrupole_coupling_size_MHz": 6.01, "highest_NQR_line_MHz": 1.78}, "Cm": {"Vzz_1e21_V_per_m2": null}, "O1": {"Vzz_1e21_V_per_m2": 6.29, "asymmetry": 0.23, "isotope": "17O", "quadrupole_coupling_size_MHz": 3.9, "highest_NQR_line_MHz": 1.16}, "O2": {"Vzz_1e21_V_per_m2": 5.59, "asymmetry": 0.28, "isotope": "17O", "quadrupole_coupling_size_MHz": 3.46, "highest_NQR_line_MHz": 1.02}, "O3": {"Vzz_1e21_V_per_m2": 5.76, "asymmetry": 0.46, "isotope": "17O", "quadrupole_coupling_size_MHz": 3.57, "highest_NQR_line_MHz": 1.03}, "O4": {"Vzz_1e21_V_per_m2": 5.33, "asymmetry": 0.3, "isotope": "17O", "quadrupole_coupling_size_MHz": 3.3, "highest_NQR_line_MHz": 0.974}}}, "structure": {"cell": {"a": 7.634, "b": 5.47, "c": 5.829}, "sites": [["La", "2a", 0, 0.2387, 0], ["Mn", "4c", 0.2535, 0.2483, 0.4401], ["Cm", "2b", 0.5, 0.2641, 0.8698], ["O", "2a", 0, 0.329, 0.4247], ["O", "2b", 0.5, 0.1534, 0.4674], ["O", "4c", 0.2105, 0.0343, 0.755], ["O", "4c", 0.2992, 0.4676, 0.1262]], "relaxed_in": "r²SCAN+U (U = 1.7 eV on Mn)", "starting_structure": "a guess, made by putting other elements into another crystal's structure, with its cell estimated from like compounds, by learned potentials and a fit to DFT's volumes"}, "ground_state": {"method": "r²SCAN+U", "program": "dft", "energy_above_hull_meV_per_atom": 5, "magnetic_order": "ferrimagnetic"}, "notes_on_the_results": {"notes": ["In 10²¹ V/m², Vzz comes out as −24.2 (asymmetry 0.46) at Cm. That isn't given as a value, since the f shell may be partly filled, and this calculation can't be relied on for which of its orbitals are filled.", "By Löwdin's projections, Mn's d orbitals hold 5.06 electrons, and dxy + dx²−y² − (dxz + dyz)/2 − dz² is −0.20, with z along the axis of Vzz. These counts move charge from anions to cations, so they compare only between sites with like neighbours, and to about 0.03 electron. A positive imbalance makes Vzz more positive, but uneven p orbitals, which aren't counted, often outweigh it.", "Where the asymmetry is near 1, Vzz's sign and axis say little.", "The remaining notes are on the crystal's structure and ground state.", "The electrons with a U may settle in several states, and this is the lowest that a search found in this cell."]}, "run_times": {"this_property": ["r²SCAN+U single point with electric field gradients (20 atoms, 392 k-points, spin-polarised): 2.9 min on 16 vCPUs (Intel Xeon).", "r²SCAN+U single point (20 atoms, 392 k-points, spin-polarised): 2.7 min on 16 vCPUs (Intel Xeon).", "Together these used 89 vCPU-minutes."]}}